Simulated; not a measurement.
{"formula": "Ge2ON2", "space_group": "Cmc2_1", "property": "vacancy", "of": {"defect": "Ge vacancy", "charge": 0}, "method": {"name": "r²SCAN supercell, relaxed in a fixed cell", "program": "our DFT code", "known_error": "In 25 pure metals the vacancy's energy was 0.3 eV from the measured one on average and up to 1.1 eV off, and five vacancies other than O's in compounds with a gap were 0.2 to 1.1 eV too low; no alloy or metallic compound was checked, and of magnetic compounds only two oxides, whose O vacancies were 0.3 and 0.9 eV too high."}, "notes": ["It is in a supercell of 80 atoms that repeats every 11.0 Å.", "In the compound the chemical potential of Ge is at most its element's, and wherever it is lower, the vacancy costs less by as much.", "Only the neutral defect was calculated, though in a crystal with a gap a charged one may cost less.", "The remaining notes are on the crystal's structure and ground state.", "The gap in r²SCAN is typically 20 to 30% too narrow, by our tests."], "caution": "Some of these results are doubtful; see the notes after them.", "values": {"formation_energy_with_its_atom_put_in_its_element_eV": 7.0, "element_as": "Ge (space group Fd-3m)", "change_of_net_moment_muB": 0.0}, "structure": {"cell": {"a": 9.33, "b": 5.775, "c": 5.124}, "sites": [["Ge", "8b", 0.1751, 0.1542, 0], ["O", "4a", 0, 0.2404, 0.0817], ["N", "8b", 0.2083, 0.1283, 0.6508]], "relaxed_in": "r²SCAN", "starting_structure": "a measured one from the Crystallography Open Database"}, "ground_state": {"method": "r²SCAN", "program": "our DFT code", "energy_above_hull_meV_per_atom": 4, "magnetic_order": "none"}, "notes_on_the_results": {"notes": ["With no atom moved, it would take 12.55 eV in a run without spin, and perhaps far less with spin.", "Relaxing moves the nearest atoms: 1 O by 0.13 Å inwards; 3 N by 0.12 to 0.81 Å inwards. That counts only the distance from the site, and the whole move is up to 2.12 Å. The distances that shorten by 0.4 Å or more, to under 3.6 Å, are 2 N–N from 2.99 to 1.30 Å, 1 Ge–Ge from 3.21 to 2.63 Å, 1 Ge–N from 3.45 to 2.76 Å, 1 Ge–N from 4.66 to 2.81 Å, 1 Ge–N from 3.69 to 2.88 Å, 1 Ge–N from 4.66 to 2.95 Å and 5 more, which may include new bonds.", "The crystal's gap in r²SCAN is 3.39 eV, and the vacancy leaves 4.0 electrons in it, about 1.0 eV above the valence band, and 2.0 empty states in it, about 2.9 eV above the valence band. Further filled levels lie up to about 0.2 eV above the valence band.", "A learned potential (PET-OMat) gave DFT its first guess. It also pushed the atoms around this vacancy to look for other minima, and the lowest that it reached in that way led DFT to the form that counts. Such a search can miss a still lower one. Ten further starting structures for DFT had a new bond or two between the vacancy's anions, or one anion moved into the empty site. Those gave no clearly lower form. Also relaxed: the same site from a starting structure with an anion in the empty site, 0.09 eV higher (its largest move is N's 1.99 Å, its shortest new contact is N–N at 1.30 Å and its highest filled level lies about 0.9 eV above the valence band); the same site from a starting structure with an anion in the empty site, 0.21 eV higher (its largest move is N's 1.92 Å, its shortest new contact is N–N at 1.31 Å and its highest filled level lies about 1.0 eV above the valence band); the same site from a starting structure with bonded anions, 0.33 eV higher (its largest move is N's 2.15 Å, its shortest new contact is N–N at 1.26 Å and its highest filled level lies about 1.1 eV above the valence band); the same site from a starting structure with bonded anions, 2.03 eV higher; the same site from a starting structure with bonded anions, 2.38 eV higher; the same site from the undistorted crystal, 2.56 eV higher; the same site from a starting structure with bonded anions, 2.83 eV higher.", "The remaining notes are on the crystal's structure and ground state.", "Only estimates put some other structures of this formula higher, so one may still be lower. They rest partly on a stored DFT result in VASP's r²SCAN, shifted by a fit to the scale of our DFT code's r²SCAN, and partly on structures that a learned potential relaxed, and DFT didn't."]}, "run_times": {"this_property": ["The learned potential PET-OMat, relaxations of a supercell with a vacancy (79 atoms, 1 defect position): 1.9 min on 16 vCPUs (AMD EPYC).", "Our DFT code, r²SCAN relaxation in a fixed cell, 14 runs (4 k-points): from 24 s (79 atoms, 8 steps) to 3.2 min (79 atoms, spin-polarised, 14 steps) on 16 vCPUs, summing to 16 min.", "Our DFT code, r²SCAN single point, 27 runs (79 atoms): from 8 s (4 k-points) to 85 s (4 k-points, spin-polarised) on 16 vCPUs, summing to 18 min.", "Our DFT code, r²SCAN single point, 2 runs (10 atoms): 4 s (32 k-points) and 17 s (128 k-points) on 4 vCPUs (Intel Xeon).", "Together these used 9.6 vCPU-hours.", "Its runs, timed or not, include those on the perfect crystal, but not any shared ones behind its element's energy."]}}